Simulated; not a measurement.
{"material": "amorphous SiO₂/largely crystalline HfO₂ with an oxide layer of 50% Dy and 50% V", "family": "dipole layers between amorphous silica and largely crystalline hafnia", "design": {"dopant": "Dy", "codopant": "V", "share": 50}, "added_cations_1e14_per_cm2": {"Dy": 3.63, "V": 3.63}, "method": "Learned potentials made this structure. NEP89 quenched the two films, and PET-MAD relaxed them, and then, with every mass set to 25 u, melted the middle of the stack at 5000 K, held it at 3200 K for 4.5 ps, cooled it to 1400 K in 9 ps and then to 100 K, and relaxed it. r²SCAN in our DFT code at 500 eV (PAW, Γ point, dipole correction) then relaxed it for up to 12 steps, towards 0.12 eV/Å. Atoms tagged 0 stayed where the potentials put them, and those tagged 2 moved as one body. The undoped stacks' and crystalline oxides' values were calculated beforehand in our DFT code, with the same PAW files. A threshold shift is the vacuum step of a blank, which is the same stack with a layer of HfO₂, less this stack's. The learned potential is poor for open 4f shells, so it melted Y in place of Dy, and only the DFT relaxation tells the two apart. There Dy is trivalent, with its 4f electrons held in the core, so their levels are left out of the gap.", "check_against_measurements": "This method missed its check: for six elements, differences between mean shifts were 0.32 V off, where 0.25 was allowed and predicting no change gives 0.44. That supports a large change's direction, and not its size. The other quantities are unchecked. Measured with Dy alone, in other stacks: about −0.25 V from a 1 nm cap, of which an unknown share reached the interface (Van Elshocht et al., Journal of Vacuum Science and Technology B 27, 209, 2009). No measured shift was compared for V.", "limits": "There is no silicon channel, gate metal or fixed charge, and the layer was put at the interface by hand. The potentials have no explicit long-range electrostatics. PET-MAD's energies favour large dipoles more than r²SCAN's do, so it probably exaggerates differences between layers. The slab's free faces can set its gap. The melt's height is fixed by an assumed volume for each oxide, which the added thickness mostly repeats.", "note": "This is one small glass. Its step scatters from glass to glass by 0.6 to 1.2 V, depending on the layer, so only the mean of many is a prediction. A state's shares are as our DFT code divides it among the atoms, and another division would give other shares.", "caution": "Some of these results are doubtful; see the notes after them.", "zero_of_the_shifts": "The blank only adds HfO₂ to HfO₂, which should shift nothing, yet its vacuum step lies 0.26 ± 0.05 V from that of the stack with no layer, for an unknown cause. So the zero of these shifts is unsure by about that much, and those from the blank were mostly more negative than the measured ones.", "threshold_shift_of_all_cells_V": {"mean": -0.297, "standard_error": 0.083, "cells": 126, "mean_from_the_stack_with_no_layer": -0.037}, "r2SCAN": {"vacuum_step_hafnia_less_silica_eV": -1.373, "slab_gap_eV": 1.703, "highest_filled_state_shares": {"Si": 0.01, "O": 0.95, "Hf": 0.03, "V": 0.0, "Dy": 0.0}, "lowest_empty_state_shares": {"Si": 0.0, "O": 0.26, "Hf": 0.02, "V": 0.72, "Dy": 0.0}, "threshold_shift_V": -0.649, "largest_force_left_eV_per_angstrom": 0.108, "dopants": {"Dy": {"effective_coordination_number": 4.93, "oxygen_bond_angstrom": 2.252, "share_of_its_oxygens_on_Si": 0.75, "share_of_its_oxygens_on_Hf": 0.19}, "V": {"effective_coordination_number": 4.0, "oxygen_bond_angstrom": 1.731, "share_of_its_oxygens_on_Si": 0.19, "share_of_its_oxygens_on_Hf": 0.56}}, "Si_O_Si_bridges": 39, "oxygens_on_one_Si": 18, "O_O_bonds": 0}, "structure_from_the_learned_potentials": {"cell_angstrom": [10.5, 10.5, 30.0], "elements": "Si O Si O Si O Si Si O O O Si O Si O O O Si O O O O Si O Si O O O O Si O O O O O O Si Si Si Si Si O O O O O Si O O O O O O O O O Si O O O Si Si O O O Si O Si O O Si Si O O Hf Hf O O Hf O Hf O O O O Hf Hf O Hf O Hf O O Hf O O O O O Hf O Hf O O O O Hf O O O O Hf O O Hf O O Hf Hf O O Hf O Hf Hf O Hf O O O Hf O O O Hf O O O O O O Hf Hf O V V V O O Dy O O O Dy O O O O O O O O O O V Dy Dy O", "tags": "010100001111110111111101100110010010111010000111100000100001010011010010121221122121122112221112211121211111221211112211122212121221221222121222111111111111111111111111", "positions_angstrom": [[3.743, 9.258, 7.526], [6.148, 10.262, 12.484], [0.996, 9.025, 6.684], [6.574, 10.285, 19.078], [5.669, 6.847, 7.692], [3.729, 0.395, 7.739], [1.188, 6.043, 6.365], [9.689, 3.949, 6.134], [7.545, 10.445, 15.398], [5.921, 1.704, 14.261], [8.125, 1.356, 13.012], [8.752, 0.926, 9.505], [4.488, 8.33, 11.858], [9.238, 5.048, 11.594], [6.398, 7.084, 9.117], [3.596, 4.612, 16.495], [10.41, 1.599, 17.162], [3.894, 7.216, 12.93], [10.301, 4.657, 10.355], [8.961, 9.92, 9.965], [4.566, 7.193, 14.378], [0.25, 1.85, 12.961], [3.985, 4.706, 6.486], [9.718, 9.358, 12.464], [1.163, 2.981, 13.792], [5.349, 4.508, 5.56], [6.988, 3.467, 7.394], [9.133, 1.908, 10.716], [3.644, 2.956, 11.14], [10.188, 5.199, 8.799], [9.614, 4.097, 7.761], [0.438, 8.067, 10.499], [8.946, 6.193, 9.084], [3.477, 3.138, 6.725], [9.061, 3.742, 12.537], [4.702, 2.614, 8.806], [6.533, 1.327, 12.761], [6.876, 1.365, 15.689], [4.772, 2.021, 10.398], [4.295, 1.884, 7.422], [9.292, 2.187, 12.276], [2.595, 9.152, 6.377], [4.532, 5.652, 7.737], [8.241, 4.316, 5.428], [0.747, 9.041, 8.295], [4.529, 0.406, 10.552], [7.623, 6.332, 16.924], [8.176, 7.83, 10.968], [9.805, 6.18, 12.594], [8.18, 1.117, 6.39], [0.695, 7.567, 6.018], [9.844, 1.242, 8.399], [0.072, 10.287, 6.196], [0.232, 5.026, 5.547], [1.938, 10.002, 10.778], [2.716, 5.594, 5.961], [6.854, 4.629, 6.243], [5.634, 1.477, 6.61], [7.288, 1.22, 8.801], [6.047, 2.222, 11.474], [9.772, 1.103, 6.748], [9.508, 8.763, 10.965], [5.046, 8.304, 7.189], [3.22, 8.6, 8.919], [3.596, 10.485, 13.048], [7.701, 6.624, 9.994], [6.85, 6.189, 6.753], [1.668, 8.918, 9.633], [0.929, 5.877, 7.976], [10.278, 2.436, 5.95], [4.614, 9.96, 11.913], [7.044, 1.832, 7.305], [9.39, 10.045, 18.96], [3.054, 3.143, 22.559], [5.237, 1.301, 18.854], [1.805, 6.635, 24.145], [5.908, 4.889, 24.569], [7.931, 2.543, 15.969], [3.019, 10.005, 20.485], [0.658, 4.886, 24.572], [1.806, 3.137, 24.145], [1.354, 10.39, 19.484], [8.303, 3.136, 22.56], [1.528, 6.655, 18.931], [6.197, 5.709, 16.437], [9.717, 8.385, 23.041], [7.055, 3.138, 24.146], [1.582, 2.39, 20.177], [0.197, 5.123, 19.199], [0.661, 8.386, 24.566], [4.468, 8.389, 23.041], [5.582, 10.139, 22.756], [4.114, 4.81, 20.983], [4.491, 6.681, 16.372], [9.462, 3.278, 18.896], [0.66, 1.388, 24.568], [8.302, 6.64, 22.559], [9.244, 1.382, 20.846], [7.199, 7.086, 18.369], [5.534, 8.406, 18.884], [3.101, 4.891, 24.518], [8.035, 6.667, 20.374], [0.331, 6.634, 22.756], [1.813, 4.774, 20.477], [6.918, 8.309, 20.577], [4.098, 10.077, 18.806], [8.074, 10.019, 20.438], [9.47, 8.467, 20.955], [0.333, 3.138, 22.755], [3.052, 10.137, 22.558], [0.717, 8.847, 17.374], [9.718, 4.885, 23.042], [1.83, 8.289, 20.747], [7.032, 4.988, 20.361], [10.473, 1.284, 19.083], [4.088, 1.374, 20.828], [8.352, 1.391, 24.517], [1.804, 10.136, 24.143], [0.364, 8.43, 19.372], [2.467, 2.251, 14.253], [0.143, 8.242, 14.694], [9.718, 1.388, 23.042], [5.91, 1.387, 24.571], [7.054, 6.638, 24.144], [8.088, 3.351, 20.468], [3.102, 8.388, 24.516], [3.063, 6.598, 20.308], [3.102, 1.389, 24.511], [9.599, 6.784, 19.088], [8.349, 4.889, 24.514], [4.468, 4.889, 23.042], [9.578, 4.937, 20.928], [8.353, 8.388, 24.518], [8.302, 10.139, 22.56], [9.614, 3.32, 16.635], [5.582, 3.138, 22.757], [3.053, 6.638, 22.559], [5.911, 8.39, 24.568], [8.803, 5.16, 17.094], [0.329, 10.136, 22.756], [2.861, 1.989, 16.883], [4.47, 1.388, 23.04], [7.056, 10.138, 24.147], [5.581, 6.64, 22.754], [2.916, 3.349, 20.628], [1.384, 8.506, 15.9], [2.814, 3.532, 17.473], [1.614, 4.276, 12.816], [1.128, 4.073, 17.638], [8.395, 8.832, 14.366], [3.801, 3.218, 18.974], [8.164, 7.353, 15.789], [4.312, 8.356, 20.817], [3.807, 0.915, 15.15], [5.622, 1.36, 16.769], [5.196, 8.411, 16.9], [2.267, 9.802, 15.217], [7.705, 5.355, 11.032], [4.085, 5.674, 12.328], [2.269, 7.473, 13.019], [4.232, 6.777, 18.667], [0.273, 3.808, 14.91], [2.451, 5.247, 10.307], [6.652, 2.216, 19.826], [2.987, 4.526, 11.586], [0.79, 6.087, 14.068], [1.471, 9.61, 12.844], [2.215, 7.01, 15.918]]}, "structure_after_r2SCAN": {"cell_angstrom": [10.5, 10.5, 30.0], "elements": "Si O Si O Si O Si Si O O O Si O Si O O O Si O O O O Si O Si O O O O Si O O O O O O Si Si Si Si Si O O O O O Si O O O O O O O O O Si O O O Si Si O O O Si O Si O O Si Si O O Hf Hf O O Hf O Hf O O O O Hf Hf O Hf O Hf O O Hf O O O O O Hf O Hf O O O O Hf O O O O Hf O O Hf O O Hf Hf O O Hf O Hf Hf O Hf O O O Hf O O O Hf O O O O O O Hf Hf O V V V O O Dy O O O Dy O O O O O O O O O O V Dy Dy O", "tags": "010100001111110111111101100110010010111010000111100000100001010011010010121221122121122112221112211121211111221211112211122212121221221222121222111111111111111111111111", "positions_angstrom": [[3.743, 9.258, 7.526], [6.244, 10.249, 12.435], [0.996, 9.025, 6.684], [6.517, 10.496, 18.549], [5.669, 6.847, 7.692], [3.729, 0.395, 7.739], [1.188, 6.043, 6.365], [9.689, 3.949, 6.134], [7.488, 10.674, 15.402], [5.896, 1.803, 14.074], [8.181, 1.31, 13.016], [8.742, 0.87, 9.468], [4.596, 8.342, 11.638], [9.2, 5.008, 11.548], [6.398, 7.084, 9.117], [3.537, 4.758, 16.09], [10.348, 1.835, 16.761], [3.896, 7.236, 12.632], [10.276, 4.608, 10.326], [8.91, 9.824, 9.791], [4.533, 7.149, 14.084], [0.307, 1.871, 12.876], [3.985, 4.706, 6.486], [9.702, 9.536, 12.307], [1.249, 3.057, 13.596], [5.349, 4.508, 5.56], [6.988, 3.467, 7.394], [9.161, 1.781, 10.709], [3.778, 2.876, 11.203], [10.188, 5.199, 8.799], [9.614, 4.097, 7.761], [0.482, 8.129, 10.513], [8.946, 6.193, 9.084], [3.477, 3.138, 6.725], [9.007, 3.691, 12.468], [4.702, 2.614, 8.806], [6.598, 1.335, 12.667], [6.823, 1.616, 15.525], [4.867, 1.996, 10.355], [4.295, 1.884, 7.422], [9.326, 2.149, 12.239], [2.595, 9.152, 6.377], [4.532, 5.652, 7.737], [8.241, 4.316, 5.428], [0.747, 9.041, 8.295], [4.637, 0.386, 10.476], [7.582, 6.555, 16.588], [8.197, 7.818, 10.975], [9.796, 6.149, 12.498], [8.18, 1.117, 6.39], [0.695, 7.567, 6.018], [9.844, 1.242, 8.399], [0.072, 10.287, 6.196], [0.232, 5.026, 5.547], [1.94, 10.148, 10.646], [2.716, 5.594, 5.961], [6.854, 4.629, 6.243], [5.634, 1.477, 6.61], [7.288, 1.22, 8.801], [6.201, 2.194, 11.344], [9.772, 1.103, 6.748], [9.501, 8.786, 10.89], [5.046, 8.304, 7.189], [3.22, 8.6, 8.919], [3.68, 10.437, 12.95], [7.697, 6.625, 9.992], [6.85, 6.189, 6.753], [1.687, 8.97, 9.607], [0.929, 5.877, 7.976], [10.278, 2.436, 5.95], [4.715, 9.946, 11.826], [7.044, 1.832, 7.305], [9.298, 10.394, 18.596], [2.995, 3.458, 22.159], [5.223, 1.558, 18.606], [1.746, 6.95, 23.746], [5.849, 5.205, 24.169], [7.852, 2.835, 15.693], [2.942, 10.296, 20.093], [0.599, 5.201, 24.172], [1.746, 3.452, 23.745], [1.315, 10.648, 19.031], [8.244, 3.452, 22.16], [1.428, 6.976, 18.573], [6.175, 5.864, 16.155], [9.658, 8.7, 22.641], [6.996, 3.453, 23.746], [1.599, 2.67, 19.726], [0.111, 5.43, 18.789], [0.602, 8.701, 24.166], [4.408, 8.704, 22.641], [5.523, 10.454, 22.356], [4.056, 5.113, 20.576], [4.452, 6.82, 16.078], [9.404, 3.524, 18.494], [0.601, 1.703, 24.168], [8.243, 6.956, 22.159], [9.33, 1.703, 20.493], [7.118, 7.348, 18.001], [5.467, 8.684, 18.471], [3.042, 5.206, 24.118], [7.935, 6.971, 19.99], [0.272, 6.949, 22.356], [1.763, 5.06, 20.049], [6.849, 8.642, 20.176], [4.043, 10.411, 18.418], [7.943, 10.43, 20.024], [9.371, 8.813, 20.574], [0.274, 3.453, 22.355], [2.993, 10.452, 22.158], [0.445, 9.036, 17.006], [9.659, 5.201, 22.642], [1.756, 8.605, 20.382], [7.004, 5.212, 19.908], [10.459, 1.569, 18.695], [4.055, 1.672, 20.456], [8.293, 1.706, 24.117], [1.745, 10.451, 23.743], [0.248, 8.744, 19.043], [2.576, 2.344, 14.013], [0.138, 8.328, 14.39], [9.659, 1.703, 22.642], [5.851, 1.703, 24.171], [6.995, 6.953, 23.744], [8.074, 3.601, 20.092], [3.043, 8.703, 24.116], [2.968, 6.9, 19.919], [3.043, 1.704, 24.111], [9.506, 7.092, 18.746], [8.29, 5.204, 24.114], [4.408, 5.204, 22.642], [9.531, 5.198, 20.529], [8.294, 8.703, 24.118], [8.243, 10.454, 22.16], [9.575, 3.561, 16.298], [5.522, 3.453, 22.357], [2.994, 6.953, 22.159], [5.852, 8.706, 24.168], [8.835, 5.459, 16.78], [0.27, 10.452, 22.356], [2.75, 2.179, 16.611], [4.411, 1.703, 22.64], [6.997, 10.453, 23.747], [5.522, 6.955, 22.354], [2.902, 3.657, 20.23], [1.29, 8.646, 15.646], [2.763, 3.738, 17.139], [1.649, 4.314, 12.555], [1.095, 4.337, 17.291], [8.336, 9.174, 14.183], [3.838, 3.491, 18.597], [8.058, 7.584, 15.442], [4.238, 8.666, 20.397], [3.8, 0.969, 15.01], [5.544, 1.722, 16.557], [5.061, 8.634, 16.494], [2.14, 9.981, 14.991], [7.67, 5.338, 10.998], [4.045, 5.746, 11.931], [2.293, 7.563, 12.736], [4.157, 7.018, 18.296], [0.364, 3.948, 14.657], [2.487, 4.856, 9.943], [6.794, 2.111, 19.742], [3.031, 4.446, 11.354], [0.875, 6.177, 13.842], [1.476, 9.712, 12.693], [2.18, 7.184, 15.692]]}, "notes_on_the_results": {"known_limit": "Where our DFT code holds a lanthanide's 4f shell in the core, it uses pslibrary's PAW files with an added f projector. That projector was set by agreement with VASP, so a repeat in VASP isn't wholly independent. "}, "run_times": ["melt and quench of 2 cells with the learned potential PET-MAD, 64 runs (168 atoms): 2,543 to 5,725 s each on 4 vCPUs (AMD EPYC, Intel Xeon).", "r²SCAN relaxation in our DFT code, 128 runs (168 atoms): 115 to 1,198 s each on 16 vCPUs (AMD EPYC, Intel Xeon).", "HSE06 single point in our DFT code, 4 runs (168 atoms): 693 to 1,513 s each on 16 vCPUs (AMD EPYC, Intel Xeon)."]}